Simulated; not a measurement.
{"formula": "BiGaTeO6", "space_group": "P312", "property": "second-order optical susceptibility", "method": {"name": "r²SCAN perturbation theory to third order, for the electrons at low frequency with the ions held", "program": "The DFT code, with our own scripts for the figures over directions", "known_error": "In our tests on 17 crystals with gaps over 1.5 eV in r²SCAN, a main entry was typically 15% from the one measured with infrared light and at worst 3 times it, in NaNO₂, and small entries were far rougher."}, "notes": ["The response has local fields but no excitons, and keeps r²SCAN's own gap, which is about 3.3 eV on its k-mesh, though a mesh can miss the band edges.", "d is half of χ⁽²⁾, in Voigt's notation with x along a and z along c. Symmetry, and Kleinman's at low frequency, gives the entries that aren't listed, and all change sign in the inverted crystal.", "A powder's d is Kurtz and Perry's root mean square over orientations, which ignores phase matching. The largest d is a size, without its sign.", "A direction in square brackets is a lattice vector's.", "The tests that give the known error had no compound of Bi.", "The values leave out spin–orbit coupling.", "The remaining notes are on the crystal's structure and ground state.", "With spin–orbit coupling a gap in r²SCAN is usually too narrow, so it needn't be nearer the real one than the gap without."], "values": {"powder_d_pm_per_V": 0.77, "largest_d_with_pump_and_harmonic_polarised_alike_pm_per_V": 1.12, "light_polarised_for_that_d": "along [1 −1 0]", "d_pm_per_V": {"d22": -1.12}, "refractive_indices_for_light_polarised": {"across c": 2.154, "along c": 2.168}, "miller_ratio_pm_per_V": 0.016}, "structure": {"cell": {"a": 5.163, "c": 5.01}, "sites": [["Bi", "1a", 0, 0, 0], ["Ga", "1d", "1/3", "2/3", 0.5], ["Te", "1f", "2/3", "1/3", 0.5], ["O", "6l", 0.3741, 0.0073, 0.2854]], "relaxed_in": "r²SCAN", "starting_structure": "a calculated one from the Open Quantum Materials Database"}, "ground_state": {"method": "r²SCAN", "program": "dft", "energy_above_hull_meV_per_atom": 0, "magnetic_order": "none"}, "notes_on_the_results": {"notes": ["Miller's ratio is the powder's d over the cube of the mean linear susceptibility. The run bounds its own numerical error at 0.01 pm/V in an entry of d.", "The remaining notes are on the crystal's structure and ground state.", "Without spin–orbit coupling, a wide gap in r²SCAN of an oxide of Bi is typically within about 10% of the measured edge of absorption."]}, "run_times": {"this_property": ["r²SCAN DFPT Raman tensors and χ⁽²⁾ with their ground state (9 atoms, 3×3×3 k-mesh, 7×7×7 k-mesh for the density and further k-points of its own for the field's response): 39 s on 16 vCPUs (AMD EPYC)."]}}